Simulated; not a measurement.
{"material": "amorphous Ti₃₆Hf₃₂Nb₃₂ oxide", "family": "optical oxide films and glasses", "design": {"base": "Ti", "second": "Nb", "second_percent": 32, "third": "Hf", "third_percent": 32, "fourth": null, "fourth_percent": 0}, "nominal_atomic_percent": {"Hf": 10.13, "Nb": 10.13, "O": 68.35, "Ti": 11.39}, "method": "One cell of this glass, which learned potentials quenched from the melt and DFT then relaxed. One cell's values scatter about the glass's. Springs kept the hot anions from pairing. So fast a quench leaves more disorder than a real glass has, and the composition may really crystallise or unmix. VASP then calculated the cells in r²SCAN+rVV10 at one k-point, without spin. A cell counts as relaxed if no force is over 0.15 eV/Å. A learned potential proposes how the ions follow a strain or a field, and directions in which it slides are pinned. That can leave one cell's modulus a fifth too high. The moduli are Voigt's averages, an upper bound. Neighbours are counted within 1.32 times the cation's usual distance to its three nearest anions, and their means are over the cations. The mean bond length averages each kind of bond's median. The formation energy is from the elements' crystals and molecules, whose runs had their own cutoff and k-meshes, with no correction. The electrons' responses are plain r²SCAN's. The spectrum is of independent electrons on a finer mesh, with the empty bands raised by HSE06's shift. Tauc's line is fitted where α is 30,000 to 200,000 per cm, and no gap is given where it ends well below the cells' lowest transitions. The index is at 633 nm, from ε∞ in a finite field, with that spectrum's dispersion.", "check_against_measurements": {"summary": "Against measurements on dense films and bulk glasses of oxides and oxynitrides, this method's mean error, and its root-mean-square error in a change, were: density 1% low and 5% (45 cases); Young's modulus 18% low and 21% (29 cases); index 1% high and 3% (34 cases); dielectric constant κ 3% low and 37% (76 cases); Tauc gap 13% low and 23% (31 cases, and 1 with no value). Over amorphous materials of all sorts, they were 1% high and 2% for 50 bond lengths, and 1% high and 13% for 53 coordination numbers. No formation energy or thermal conductivity was compared.", "properties": {"density": {"bar": "met", "least_change_taken_as_resolved": "12%"}, "Young's modulus": {"bar": "missed, with an error in a change of 21% (23% among films), against a bar of 11% and 64% for predicting no change", "least_change_taken_as_resolved": "26%"}, "refractive index": {"bar": "missed, with an error in a change of 4.1% among films, against a bar of 3.5% and 19% for predicting no change", "least_change_taken_as_resolved": "7%"}, "dielectric constant κ": {"bar": "missed, with an error in a change of 37% (45% among films), against a bar of 15% and 90% for predicting no change", "least_change_taken_as_resolved": "57%"}, "Tauc gap": {"bar": "missed, with an error in a change of 23%, against a bar of 9% and 39% for predicting no change", "least_change_taken_as_resolved": "26%"}, "mean bond length": {"bar": "missed, with an error in a change of 2.7% among films, against a bar of 2% and 22% for predicting no change", "least_change_taken_as_resolved": "4%"}, "mean coordination number": {"bar": "missed, with an error in a change of 13% (15% among films), against a bar of 10% and 69% for predicting no change", "least_change_taken_as_resolved": "17%"}}}, "atoms_in_the_cell": {"Hf": 10, "Nb": 10, "O": 67, "Ti": 11}, "density_g_per_cm3": 5.827, "youngs_modulus_gpa": 110.811, "mean_coordination": 5.806, "mean_bond_length_angstrom": 2.012, "formation_energy_ev_per_atom": -3.268, "bulk_modulus_gpa": 102.014, "shear_modulus_gpa": 42.007, "failures": [], "structure_from_the_learned_potential": {"cubic_cell_side_angstrom": 10.711, "positions_angstrom": {"Hf": [[9.549, 6.815, 1.774], [4.189, 8.852, 3.924], [9.317, 3.107, 2.693], [9.914, 3.326, 7.001], [3.851, 9.603, 7.099], [5.807, 3.614, 6.831], [4.083, 1.793, 4.679], [4.229, 1.883, 9.251], [7.788, 2.981, 10.11], [9.777, 0.38, 8.657]], "Nb": [[6.529, 5.601, 3.716], [8.329, 9.42, 0.714], [0.401, 5.842, 4.878], [5.172, 4.862, 0.525], [1.029, 2.338, 0.719], [5.766, 0.434, 1.569], [1.965, 10.364, 10.304], [7.746, 9.267, 6.501], [0.697, 8.395, 7.531], [3.532, 7.322, 9.701]], "O": [[7.852, 3.408, 6.454], [0.536, 9.631, 9.261], [1.831, 6.275, 9.775], [0.502, 1.369, 9.91], [8.05, 8.767, 4.679], [6.594, 9.346, 0.052], [2.304, 8.837, 3.532], [0.159, 1.434, 7.157], [1.723, 4.036, 0.864], [9.807, 2.548, 5.024], [3.008, 8.852, 0.046], [1.002, 10.205, 1.375], [1.193, 3.837, 5.838], [0.636, 4.25, 8.265], [5.996, 2.132, 5.324], [4.906, 6.106, 9.642], [8.128, 7.623, 7.33], [7.785, 10.257, 8.342], [3.818, 7.94, 5.843], [7.509, 6.055, 5.211], [6.37, 5.399, 7.498], [0.066, 4.439, 3.398], [2.949, 3.178, 3.668], [4.987, 0.402, 10.457], [2.873, 0.229, 8.757], [8.934, 2.217, 8.596], [6.985, 4.656, 0.11], [0.826, 7.348, 6.045], [5.968, 9.239, 6.536], [10.568, 10.192, 4.165], [5.114, 0.446, 7.916], [7.651, 3.762, 3.654], [8.167, 0.374, 5.506], [3.51, 6.317, 0.914], [10.431, 7.151, 8.494], [7.766, 6.227, 2.431], [5.156, 4.745, 5.136], [7.347, 10.159, 2.334], [4.843, 8.664, 8.769], [8.872, 4.842, 8.596], [5.123, 7.004, 3.896], [1.877, 1.324, 4.92], [3.831, 2.724, 6.617], [9.452, 8.907, 2.321], [0.907, 7.373, 1.705], [0.481, 2.052, 2.531], [4.15, 10.519, 5.123], [5.051, 1.513, 2.855], [4.793, 9.64, 2.228], [2.542, 8.142, 8.14], [9.794, 5.269, 6.147], [10.385, 5.546, 0.408], [2.332, 5.878, 4.454], [9.512, 3.025, 0.701], [8.483, 1.38, 3.249], [7.01, 1.693, 0.646], [3.359, 5.414, 7.07], [6.019, 2.821, 8.714], [8.875, 7.751, 0.129], [2.629, 1.347, 0.503], [4.546, 3.23, 0.159], [5.331, 4.79, 2.358], [2.788, 3.199, 8.96], [10.216, 6.963, 3.778], [10.01, 9.71, 6.977], [9.142, 0.069, 10.587], [1.824, 9.908, 6.492]], "Ti": [[0.608, 0.291, 5.756], [3.863, 6.124, 5.382], [6.004, 10.046, 9.093], [7.995, 5.852, 6.999], [2.438, 3.902, 7.372], [1.296, 2.962, 4.133], [10.443, 5.517, 9.25], [1.727, 5.915, 0.85], [7.843, 2.19, 4.937], [0.757, 9.08, 2.695], [8.682, 10.213, 3.785]]}}, "structure_relaxed_by_dft": {"cubic_cell_side_angstrom": 10.711, "positions_angstrom": {"Hf": [[9.555, 6.813, 1.771], [4.193, 8.84, 3.929], [9.316, 3.114, 2.739], [9.913, 3.328, 6.973], [3.846, 9.612, 7.102], [5.817, 3.594, 6.846], [4.077, 1.789, 4.675], [4.219, 1.883, 9.274], [7.787, 2.963, 10.104], [9.782, 0.389, 8.639]], "Nb": [[6.542, 5.583, 3.732], [8.323, 9.417, 0.694], [0.406, 5.866, 4.881], [5.182, 4.86, 0.524], [0.973, 2.347, 0.719], [5.76, 0.427, 1.565], [1.96, 10.387, 10.299], [7.765, 9.27, 6.51], [0.694, 8.394, 7.55], [3.529, 7.334, 9.707]], "O": [[7.85, 3.39, 6.45], [0.527, 9.632, 9.242], [1.846, 6.263, 9.776], [0.504, 1.355, 9.887], [8.024, 8.772, 4.676], [6.585, 9.366, 0.036], [2.302, 8.839, 3.537], [0.158, 1.437, 7.122], [1.713, 4.022, 0.842], [9.802, 2.579, 4.98], [3.001, 8.861, 0.043], [0.998, 10.215, 1.371], [1.183, 3.85, 5.829], [0.623, 4.229, 8.255], [5.988, 2.109, 5.333], [4.917, 6.125, 9.668], [8.136, 7.636, 7.366], [7.793, 10.29, 8.325], [3.834, 7.942, 5.853], [7.51, 6.079, 5.232], [6.366, 5.388, 7.505], [0.072, 4.464, 3.391], [2.963, 3.193, 3.664], [4.97, 0.392, 10.46], [2.876, 0.231, 8.744], [8.953, 2.235, 8.591], [6.999, 4.638, 0.118], [0.829, 7.351, 6.05], [5.979, 9.262, 6.592], [10.567, 10.192, 4.153], [5.113, 0.476, 7.919], [7.63, 3.762, 3.678], [8.192, 0.374, 5.515], [3.503, 6.322, 0.938], [10.448, 7.128, 8.499], [7.794, 6.197, 2.45], [5.168, 4.736, 5.145], [7.351, 10.141, 2.321], [4.829, 8.675, 8.773], [8.866, 4.841, 8.596], [5.141, 7.003, 3.908], [1.89, 1.331, 4.913], [3.83, 2.739, 6.601], [9.454, 8.913, 2.31], [0.908, 7.38, 1.686], [0.48, 2.059, 2.551], [4.155, 10.509, 5.132], [5.042, 1.504, 2.858], [4.808, 9.625, 2.232], [2.539, 8.137, 8.139], [9.794, 5.276, 6.151], [10.384, 5.54, 0.411], [2.349, 5.879, 4.463], [9.548, 2.999, 0.723], [8.448, 1.38, 3.259], [7.02, 1.669, 0.644], [3.355, 5.418, 7.082], [6.037, 2.805, 8.732], [8.851, 7.736, 0.129], [2.608, 1.351, 0.483], [4.546, 3.224, 0.17], [5.338, 4.816, 2.355], [2.798, 3.223, 8.957], [10.238, 6.999, 3.776], [10.003, 9.703, 6.963], [9.143, 0.067, 10.567], [1.823, 9.908, 6.495]], "Ti": [[0.613, 0.281, 5.738], [3.878, 6.123, 5.395], [6.006, 10.056, 9.069], [7.987, 5.868, 7.01], [2.437, 3.904, 7.369], [1.309, 2.972, 4.124], [10.433, 5.488, 9.256], [1.738, 5.907, 0.856], [7.814, 2.164, 4.943], [0.76, 9.077, 2.688], [8.677, 10.201, 3.763]]}}, "run_times": ["melt and quench on the learned potential PET-MAD-S 1.6 (with VASP's single points, to correct its pressure), 6 runs (98 to 101 atoms): 7,208 to 10,035 s each on 4 vCPUs (AMD EPYC).", "r²SCAN+rVV10 relaxation in VASP, 6 runs (98 to 101 atoms): 419 to 1,645 s each on 16 vCPUs (AMD EPYC, Intel Xeon).", "r²SCAN response to a field in VASP, 4 runs (98 to 101 atoms): 1,884 to 4,020 s each on 16 vCPUs (AMD EPYC).", "r²SCAN+rVV10 force constants in VASP, 4 runs (98 to 101 atoms): 965 to 1,736 s each on 16 vCPUs (AMD EPYC).", "r²SCAN+rVV10 elastic constants in VASP, 5 runs (98 to 101 atoms): 1,101 to 1,565 s each on 16 vCPUs (AMD EPYC).", "HSE06 levels in VASP, 4 runs (98 to 101 atoms): 274 to 378 s each on 16 vCPUs (AMD EPYC).", "r²SCAN optical spectrum in VASP, 4 runs (98 to 101 atoms): 695 to 952 s each on 16 vCPUs (AMD EPYC, Intel Xeon).", "r²SCAN+rVV10 elastic constants in VASP, with no result: 2,477 s on 16 vCPUs (AMD EPYC)."]}